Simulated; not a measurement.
{"formula": "V4Cr2Ga3N3", "space_group": "C2/c", "property": "band gap", "method": {"name": "HSE06, without phonons or spin–orbit coupling", "program": "dft", "known_error": "In our tests HSE06 left no gap in two magnets that are measured to have one of about 1 eV or more."}, "notes": ["The calculation keeps the crystal's symmetry, so it could miss a gap that needs orbitals or charges to order, or atoms to pair.", "The remaining notes are on the crystal's structure and ground state.", "r²SCAN can give a metal moments that are too large, or that the real one lacks, and can choose the wrong order."], "structure": {"cell": {"a": 8.72, "b": 5.021, "c": 13.114, "beta": 102.83}, "sites": [["V", "8f", 0.1108, 0.0856, 0.0833], ["V", "8f", 0.2235, 0.0827, 0.4165], ["Cr", "8f", 0.0529, 0.4161, 0.9077], ["Ga", "4e", 0, 0.9235, 0.25], ["Ga", "8f", 0.1696, 0.4135, 0.2497], ["N", "4c", 0.25, 0.25, 0], ["N", "8f", 0.0827, 0.2522, 0.4999]], "relaxed_in": "r²SCAN", "starting_structure": "a calculated one from the Open Quantum Materials Database"}, "values": {"band_gap_eV": 0.0}, "ground_state": {"method": "r²SCAN", "program": "dft", "energy_above_hull_meV_per_atom": 57, "band_gap_eV": 0.0, "magnetic_order": "ferrimagnetic"}, "notes_on_the_results": {"notes": ["Neither spin has a gap at the Fermi level in HSE06."]}, "run_times": {"this_property": ["HSE06 single point with band energies (24 atoms, 54 k-points, bands at 14 k-points, spin-polarised): 5.7 min on 16 vCPUs (Intel Xeon).", "PBEsol+U single point, 7 runs (24 atoms, 9 k-points, spin-polarised): 9 to 33 s each on 4 vCPUs, summing to 2.4 min.", "PBEsol+U search for the lowest filling of the orbitals (24 atoms, 9 k-points, spin-polarised, light settings): 4.3 min on 4 vCPUs (Intel Xeon).", "PBEsol+U single point (24 atoms, 9 k-points, spin-polarised): 19 s on 4 vCPUs (AMD EPYC).", "HSE06 single point (24 atoms, 54 k-points, spin-polarised): 6.1 min on 16 vCPUs (Intel Xeon).", "Together these used 3.6 vCPU-hours."]}}